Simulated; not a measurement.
{"formula": "Y3Mg2Zn", "space_group": "P4/mmm", "property": "Bader charges", "method": {"name": "r²SCAN, with Bader's analysis of the density", "program": "our DFT code", "known_error": "In our tests on over 100 crystals, our DFT code's and VASP's mean charges of an element differed by 0.01 e in the median, and by about 0.3 e at most, in perchlorates, where our DFT code's match a calculation with all the electrons."}, "notes": ["Sites are numbered by element in the order of the structure's list, and are given only where an element's atoms differ by 0.05 e or more.", "A Bader charge is not an oxidation state: in a salt it's usually smaller, and in an alloy it also counts how the atoms share the space.", "Our own script averages the atoms' charges, and gives any maximum of the density on a bond between two like atoms of a non-metal or metalloid to those atoms."], "caution": "Some of these results are doubtful; see the notes after them.", "structure": {"cell": {"a": 3.671, "c": 11.553}, "sites": [["Y", "1a", 0, 0, 0], ["Y", "2g", 0, 0, 0.3532], ["Mg", "2h", 0.5, 0.5, 0.1734], ["Zn", "1d", 0.5, 0.5, 0.5]], "relaxed_in": "r²SCAN", "starting_structure": "a calculated one from the Alexandria database"}, "values": {"mean_charges_e": null}, "ground_state": {"method": "r²SCAN", "program": "our DFT code", "energy_above_hull_meV_per_atom": 6, "magnetic_order": "ferromagnetic", "kind_of_order_is_decided_in_this_method": false}, "notes_on_the_results": {"notes": ["A run for this analysis departs from the ground state's: a moment differs by 0.17 μB. So one of the two isn't converged, or they are in different states. For that reason its figures, which follow, don't count as the crystal's values.", "Bader charges, in e, as each element's mean: Y +1.16, Mg −0.83 and Zn −1.81.", "Where an element's atoms differ, their charges by site are: Y1 +0.97 and Y2 +1.25.", "The atoms' regions have mean volumes, in Å³, of: Y 21.6, Mg 29.8 and Zn 31.3.", "The remaining notes are on the crystal's structure and ground state.", "DFT often gives a metal weak moments that the real one lacks, so this one's may not be real."]}, "run_times": {"this_property": ["Our DFT code, r²SCAN single point with Bader charges (6 atoms, 588 k-points, spin-polarised): 2.7 min on 4 vCPUs (AMD EPYC)."]}}